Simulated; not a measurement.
{"formula": "Y4Ni2InSn4", "space_group": "C2/m", "property": "optical response and colour of a metal", "method": {"name": "r²SCAN", "program": "dft", "known_error": "In our tests on 21 metals, its reflectance near 633 nm missed the measured one by 4 percentage points in the median, but by 19 to 28 in copper, TiN and AuAl₂, and in an earlier test by 38 in VN."}, "notes": ["The spectrum is that of independent particles, without local fields or spin–orbit coupling. The free electrons' damping isn't calculated, but taken as 0.1 eV. The transitions between bands are smeared by 0.1 eV, and their lifetimes, which would smooth peaks and dips, are left out.", "A reflectance is a flat surface's at normal incidence, and the colour is that of its mirror reflection in daylight. They and ε are means over polarisations. The film is free-standing and has that mean ε, and the sunlight is AM1.5G. The sphere is far smaller than the wavelength, and a value for a range is a mean over photon energy.", "The lowest plasmon is taken as the first energy at which ε₁ rises through zero with an ε₂ under 2, or under 5 if that zero is sharp. The strongest peak of energy loss can lie far higher. Over 8 eV ε₁ often grazes zero, so the plasmon can be many eV wide, and another zero could have counted. Its energy hasn't been tested against measurement."], "structure": {"cell": {"a": 16.011, "b": 4.538, "c": 7.427, "beta": 109.4}, "sites": [["Y", "4i", 0.3451, 0, 0.0458], ["Y", "4i", 0.4082, 0, 0.6062], ["Ni", "4i", 0.2218, 0, 0.643], ["In", "2a", 0, 0, 0], ["Sn", "4i", 0.0709, 0, 0.675], ["Sn", "4i", 0.2031, 0, 0.2736]], "relaxed_in": "r²SCAN", "starting_structure": "a calculated one from the Open Quantum Materials Database"}, "values": {"unscreened_plasma_energy_of_free_electrons_eV": 2.48, "least_unscreened_plasma_energy_over_polarisations_eV": 1.94, "polarisation_of_plasmon_and_onset": "in the direction in which the crystal conducts best", "lowest_plasmon_eV": 13.8, "interband_onset_eV": null, "reflectance_percent": {"450 nm": 48, "550 nm": 50, "633 nm": 51, "650 nm": 51}, "permittivity_at_633_nm": {"ε1": 4.0, "ε2": 20}, "interband_ε2": {"0.5 eV": 34, "0.75 eV": 29, "1 eV": 31, "1.25 eV": 24, "1.5 eV": 22, "2 eV": 19, "3 eV": 15, "5 eV": 8.2}, "colour_CIELAB": {"L*": 76, "a*": 0, "b*": 2, "C*": 2}, "sunlight_absorbed_by_an_opaque_piece_percent": 48, "daylight_through_a_10_nm_film_percent": 24, "width_of_hyperbolic_range_eV": 0.0, "absorption_of_a_small_sphere_in_water_um2_per_um3": {"400 to 700 nm": 14, "700 to 1350 nm": 5.1}, "mean_interband_ε2_from_800_to_2500_nm": 27}, "ground_state": {"method": "r²SCAN", "program": "dft", "energy_above_hull_meV_per_atom": 13, "magnetic_order": "none"}, "notes_on_the_results": {"notes": ["The free electrons' plasma energy is 2.48 eV (2.8 at 41° from a, 2.6 along b and 1.9 at 22° from c). The plasmon is given for light polarised in the direction in which the crystal conducts best. That polarisation's ε₁ first rises through zero at 0.60 eV, but with an ε₂ of 31 that is too damped to count as a plasmon. The lowest zero that is sharp, or has little loss, is the plasmon at 13.80 eV.", "For light polarised in the direction in which the crystal conducts best, the ε₂ of the transitions between bands is already over 1 at 0.3 eV, the lowest energy that is looked at, so no onset is given. A clear window, in which it stays under 1 just above the plasmon, is looked for only where the plasmon lies under 5 eV.", "At 633 nm, depending on the polarisation, the reflectance runs from 46 to 55%, a contrast of 9 points.", "The absorption of a small sphere of it in water has no strong, clear peak between 0.5 and 5 eV, but rises to 66 μm² per μm³ by 5 eV. The sphere's plasmon needs ε₁ near −3.5 and a small ε₂.", "From 2.58 eV to 4.03 eV, ε₁ is negative for one polarisation and positive for another, and that is the widest of several such stretches. But to count as hyperbolic it has to be larger in size than ε₂ in both, and no such range is 0.05 eV wide. Within that stretch it comes nearest at 3.60 eV, where ε is −3.4 + 13i perpendicular to the ab plane and 1.6 + 12i along b."]}, "run_times": {"this_property": ["r²SCAN single point with independent-particle optics (11 atoms, 240 k-points, 120-point k-mesh for the optics, 177 bands, k·p interpolation between the k-points): 64 s on 16 vCPUs (AMD EPYC)."]}}